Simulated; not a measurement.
{"formula": "CoPt", "space_group": "P4/nmm", "property": "optical response and colour of a metal", "method": {"name": "r²SCAN", "program": "dft", "known_error": "In our tests on 21 metals, its reflectance near 633 nm missed the measured one by 4 percentage points in the median, but by 19 to 28 in copper, TiN and AuAl₂, and in an earlier test by 38 in VN."}, "notes": ["The spectrum is that of independent particles, without local fields or spin–orbit coupling. The free electrons' damping isn't calculated, but taken as 0.1 eV. The transitions between bands are smeared by 0.1 eV, and their lifetimes, which would smooth peaks and dips, are left out.", "A reflectance is a flat surface's at normal incidence, and the colour is that of its mirror reflection in daylight. They and ε are means over polarisations. The film is free-standing and has that mean ε, and the sunlight is AM1.5G. The sphere is far smaller than the wavelength, and a value for a range is a mean over photon energy.", "These are the figures of the magnetic order that is given, and can change much with that order. The plasma energy and colour can be far off if the moments are false.", "The lowest plasmon is taken as the first energy at which ε₁ rises through zero with an ε₂ under 2, or under 5 if that zero is sharp. The strongest peak of energy loss can lie far higher. Over 8 eV ε₁ often grazes zero, so the plasmon can be many eV wide, and another zero could have counted. Its energy hasn't been tested against measurement.", "The remaining notes are on the crystal's structure and ground state.", "r²SCAN puts the magnetic metals Cr, Fe and Co too low in energy beside many of their compounds, so one that has been made can seem unstable, most of all where that element is among its competing phases.", "r²SCAN can give a metal moments that are too large, or that the real one lacks, and can choose the wrong order."], "caution": "The crystal's structure or ground state is in some doubt; see the notes after the results.", "structure": {"origin_choice": 2, "cell": {"a": 2.723, "c": 7.121}, "sites": [["Co", "2c", 0.25, 0.25, 0.1014], ["Pt", "2c", 0.25, 0.25, 0.6474]], "relaxed_in": "r²SCAN", "starting_structure": "a calculated one from the Alexandria database"}, "values": {"unscreened_plasma_energy_of_free_electrons_eV": 7.04, "least_unscreened_plasma_energy_over_polarisations_eV": 5.36, "polarisation_of_plasmon_and_onset": "across c", "lowest_plasmon_eV": 22.4, "interband_onset_eV": null, "reflectance_percent": {"450 nm": 63, "550 nm": 70, "633 nm": 72, "650 nm": 72}, "permittivity_at_633_nm": {"ε1": -17, "ε2": 24}, "interband_ε2": {"0.5 eV": 80, "0.75 eV": 63, "1 eV": 46, "1.25 eV": 37, "1.5 eV": 34, "2 eV": 23, "3 eV": 13, "5 eV": 5.6}, "plasmonic_quality_−ε1/ε2_at_633_nm": 0.7, "colour_CIELAB": {"L*": 87, "a*": 0, "b*": 5, "C*": 5}, "sunlight_absorbed_by_an_opaque_piece_percent": 27, "daylight_through_a_10_nm_film_percent": 19, "width_of_hyperbolic_range_eV": 0.0, "absorption_of_a_small_sphere_in_water_um2_per_um3": {"400 to 700 nm": 13, "700 to 1350 nm": 2.9}, "mean_interband_ε2_from_800_to_2500_nm": 50}, "ground_state": {"method": "r²SCAN", "program": "dft", "energy_above_hull_meV_per_atom": 68, "magnetic_order": "ferromagnetic"}, "notes_on_the_results": {"notes": ["The free electrons' plasma energy is 7.04 eV (7.7 across c and 5.4 along c). The plasmon is given for light polarised across c, where the crystal conducts best. That polarisation's ε₁ first rises through zero at 6.92 eV, but with an ε₂ of 4.3 that is too damped to count as a plasmon. With such a loss a zero counts only if its width is under a fifth of its energy, and this one's width is more than that energy. The lowest zero that is sharp, or has little loss, is the plasmon at 22.40 eV.", "For light polarised across c, the ε₂ of the transitions between bands is already over 1 at 0.3 eV, the lowest energy that is looked at, so no onset is given. A clear window, in which it stays under 1 just above the plasmon, is looked for only where the plasmon lies under 5 eV.", "At 633 nm, depending on the polarisation, it reflects 73% across c and 70% along c, a contrast of 3 points.", "The absorption of a small sphere of it in water has no strong, clear peak between 0.5 and 5 eV, but rises to 95 μm² per μm³ by 5 eV. The sphere's plasmon needs ε₁ near −3.5 and a small ε₂.", "From 6.93 eV to 7.25 eV, ε₁ is negative for one polarisation and positive for another. But to count as hyperbolic it has to be larger in size than ε₂ in both, and no such range is 0.05 eV wide. Within that stretch it comes nearest at 7.06 eV, where ε is 0.13 + 4.2i across c and −0.13 + 4.4i along c.", "The remaining notes are on the crystal's structure and ground state.", "Another structure of this formula, a measured one (COD 1525472) in space group P4/mmm, lies 65 meV per atom below the crystal."]}, "run_times": {"this_property": ["r²SCAN single point with independent-particle optics (4 atoms, 3,888 k-points, 77 bands, k·p interpolation between the k-points, spin-polarised): 3.0 min on 4 vCPUs (AMD EPYC)."]}}